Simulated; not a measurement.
{"material": "amorphous Nb₀.₉Sr₀.₁O₂.₃₅ on GaN", "family": "amorphous insulators on GaN and silicon carbide", "design": {"channel": "GaN", "host": "Nb", "guest": "Sr", "share": 0.1, "nitrogen": 0}, "what": "one periodic stack of amorphous Nb₀.₉Sr₀.₁O₂.₃₅ and GaN(0001), with two interfaces", "formula": "Ga120Nb28Sr3H18N120O82", "method": "Quenched from the melt with the learned potential PET-MAD, and partly relaxed in r²SCAN with the channel's inner planes held. The barriers use this stack's line-up, HSE06 edges for the channel, and dielectric-dependent PBE0 edges for the vibrating glass. The channel is two mirrored halves, whose backs are capped with hydrogen and face each other across a gap.", "check_against_measurements": {"summary": "Barriers for holes were compared with 18 photoemission values from three groups, mostly of simple oxides on GaN. A change of insulator within one group's values was 0.63 eV off, against 1.03 eV for predicting no change, but among the metal oxides alone it was hardly better than predicting no change. Barriers for electrons failed the same check (1.6 eV off, no better than no change), and oxynitrides, the interface's own dipole and the other properties are unchecked.", "properties": {"barrier for holes": {"bar": "missed, with an error in a change of 0.63 eV, where 0.5 was allowed and predicting no change gives 1.03", "least_change_taken_as_resolved": "0.65 eV"}}, "failed": {"barrier for electrons": "an error in a change of 1.63 eV, against a bar of 0.50 and 1.60 for predicting no change"}}, "known_limit": "Against 12 measured cases on GaN and SiC, ten of this method's conduction edges were within about 0.8 eV, as often high as low. MgO's was about 3 eV too low, and that of an oxide of Al and Ti 1.5 eV too high. So a change in the barrier for electrons between insulators was no better than predicting none.", "caveats": ["By our own rule, a cell is partly crystallised if its cations' strongest Bragg peak is over half a perfect crystal's. Glassy ones have 0.15 to 0.4 of it, and some lie between.", "The hybrid's gaps of these glasses can miss those of real films by about 2 eV either way. Silica's is 9.9 eV against a measured 8.9 (Afanas'ev and Stesmans, 2000), and MgO's barriers on GaN are 2.3 eV for holes and 0.1 for electrons, against a measured 1.2 and 2.8 (Supardan and colleagues, 2019)."], "quench_ps": 13.8, "partly_crystallised": false, "strongest_bragg_peak_of_the_cations": 0.293, "barriers_ev": {"electrons": 1.203, "holes": 0.892}, "r2scan_gap_at_one_k_point_ev": 2.31, "largest_force_left_ev_angstrom": 0.294, "structure_from_learned_potential": {"lattice_angstrom": [[9.567, 5.524, 0.0], [-9.567, 5.524, 0.0], [0.0, 0.0, 50.426]], "sites_fractional": [["Ga", 0.9984, 0.4991, 0.5572], ["Ga", 0.1652, 0.8318, 0.5559], ["Ga", 0.9989, 0.0018, 0.5547], ["Ga", 0.1692, 0.3333, 0.557], ["Ga", 0.3318, 0.6626, 0.5569], ["Ga", 0.3336, 0.1692, 0.5562], ["Ga", 0.4982, 0.4986, 0.5575], ["Ga", 0.6664, 0.8303, 0.5568], ["Ga", 0.5003, 0.0001, 0.5497], ["Ga", 0.6658, 0.3343, 0.5567], ["Ga", 0.8305, 0.6633, 0.555], ["Ga", 0.8325, 0.166, 0.5577], ["N", 0.1666, 0.6652, 0.5446], ["N", 0.3325, 0.0002, 0.5439], ["N", 0.1665, 0.1663, 0.5432], ["N", 0.3336, 0.4994, 0.5433], ["N", 0.4988, 0.8318, 0.5438], ["N", 0.5012, 0.3347, 0.5437], ["N", 0.6639, 0.664, 0.5435], ["N", 0.8291, 0.9994, 0.5441], ["N", 0.6668, 0.1672, 0.5433], ["N", 0.8332, 0.4984, 0.5432], ["N", 0.9991, 0.8329, 0.5428], ["N", 0.0008, 0.3321, 0.5446], ["Ga", 0.1664, 0.6658, 0.5053], ["Ga", 0.3316, 0.0003, 0.5042], ["Ga", 0.1667, 0.1672, 0.5048], ["Ga", 0.3335, 0.4994, 0.5051], ["Ga", 0.4998, 0.8312, 0.5044], ["Ga", 0.5007, 0.3344, 0.5052], ["Ga", 0.6659, 0.6656, 0.505], ["Ga", 0.8325, 0.0001, 0.5051], ["Ga", 0.6688, 0.1688, 0.5043], ["Ga", 0.8337, 0.4999, 0.5049], ["Ga", 0.9995, 0.8331, 0.5046], ["Ga", 0.0007, 0.3333, 0.5056], ["N", 0.0, 0.5, 0.4922], ["N", 0.1667, 0.8333, 0.4922], ["N", 0.0, 0.0, 0.4922], ["N", 0.1667, 0.3333, 0.4922], ["N", 0.3333, 0.6667, 0.4922], ["N", 0.3333, 0.1667, 0.4922], ["N", 0.5, 0.5, 0.4922], ["N", 0.6667, 0.8333, 0.4922], ["N", 0.5, 0.0, 0.4922], ["N", 0.6667, 0.3333, 0.4922], ["N", 0.8333, 0.6667, 0.4922], ["N", 0.8333, 0.1667, 0.4922], ["Ga", 0.0, 0.5, 0.4534], ["Ga", 0.1667, 0.8333, 0.4534], ["Ga", 0.0, 0.0, 0.4534], ["Ga", 0.1667, 0.3333, 0.4534], ["Ga", 0.3333, 0.6667, 0.4534], ["Ga", 0.3333, 0.1667, 0.4534], ["Ga", 0.5, 0.5, 0.4534], ["Ga", 0.6667, 0.8333, 0.4534], ["Ga", 0.5, 0.0, 0.4534], ["Ga", 0.6667, 0.3333, 0.4534], ["Ga", 0.8333, 0.6667, 0.4534], ["Ga", 0.8333, 0.1667, 0.4534], ["N", 0.1667, 0.6667, 0.4407], ["N", 0.3333, 1.0, 0.4407], ["N", 0.1667, 0.1667, 0.4407], ["N", 0.3333, 0.5, 0.4407], ["N", 0.5, 0.8333, 0.4407], ["N", 0.5, 0.3333, 0.4407], ["N", 0.6667, 0.6667, 0.4407], ["N", 0.8333, 1.0, 0.4407], ["N", 0.6667, 0.1667, 0.4407], ["N", 0.8333, 0.5, 0.4407], ["N", 0.0, 0.8333, 0.4407], ["N", 1.0, 0.3333, 0.4407], ["Ga", 0.1667, 0.6667, 0.4019], ["Ga", 0.3333, 1.0, 0.4019], ["Ga", 0.1667, 0.1667, 0.4019], ["Ga", 0.3333, 0.5, 0.4019], ["Ga", 0.5, 0.8333, 0.4019], ["Ga", 0.5, 0.3333, 0.4019], ["Ga", 0.6667, 0.6667, 0.4019], ["Ga", 0.8333, 1.0, 0.4019], ["Ga", 0.6667, 0.1667, 0.4019], ["Ga", 0.8333, 0.5, 0.4019], ["Ga", 0.0, 0.8333, 0.4019], ["Ga", 1.0, 0.3333, 0.4019], ["N", 0.0, 0.5, 0.3892], ["N", 0.1667, 0.8333, 0.3892], ["N", 0.0, 0.0, 0.3892], ["N", 0.1667, 0.3333, 0.3892], ["N", 0.3333, 0.6667, 0.3892], ["N", 0.3333, 0.1667, 0.3892], ["N", 0.5, 0.5, 0.3892], ["N", 0.6667, 0.8333, 0.3892], ["N", 0.5, 0.0, 0.3892], ["N", 0.6667, 0.3333, 0.3892], ["N", 0.8333, 0.6667, 0.3892], ["N", 0.8333, 0.1667, 0.3892], ["Ga", 0.0, 0.5, 0.3504], ["Ga", 0.1667, 0.8333, 0.3504], ["Ga", 0.0, 0.0, 0.3504], ["Ga", 0.1667, 0.3333, 0.3504], ["Ga", 0.3333, 0.6667, 0.3504], ["Ga", 0.3333, 0.1667, 0.3504], ["Ga", 0.5, 0.5, 0.3504], ["Ga", 0.6667, 0.8333, 0.3504], ["Ga", 0.5, 0.0, 0.3504], ["Ga", 0.6667, 0.3333, 0.3504], ["Ga", 0.8333, 0.6667, 0.3504], ["Ga", 0.8333, 0.1667, 0.3504], ["N", 0.1667, 0.6667, 0.3377], ["N", 0.3333, 1.0, 0.3377], ["N", 0.1667, 0.1667, 0.3377], ["N", 0.3333, 0.5, 0.3377], ["N", 0.5, 0.8333, 0.3377], ["N", 0.5, 0.3333, 0.3377], ["N", 0.6667, 0.6667, 0.3377], ["N", 0.8333, 1.0, 0.3377], ["N", 0.6667, 0.1667, 0.3377], ["N", 0.8333, 0.5, 0.3377], ["N", 0.0, 0.8333, 0.3377], ["N", 1.0, 0.3333, 0.3377], ["H", 0.3333, 1.0, 0.3175], ["H", 0.1667, 0.1667, 0.3175], ["H", 0.3333, 0.5, 0.3175], ["H", 0.5, 0.8333, 0.3175], ["H", 0.6667, 0.6667, 0.3175], ["H", 0.6667, 0.1667, 0.3175], ["H", 0.8333, 0.5, 0.3175], ["H", 0.0, 0.8333, 0.3175], ["H", 1.0, 0.3333, 0.3175], ["Ga", 0.003, 0.5012, 0.0004], ["Ga", 0.1689, 0.8348, 0.9997], ["Ga", 0.004, 0.0046, 0.9973], ["Ga", 0.1696, 0.3363, 0.001], ["Ga", 0.3355, 0.6683, 0.0001], ["Ga", 0.3332, 0.1676, 0.0003], ["Ga", 0.5005, 0.5018, 0.0003], ["Ga", 0.6659, 0.8315, 0.0015], ["Ga", 0.501, 0.9986, 0.0005], ["Ga", 0.6674, 0.333, 0.9989], ["Ga", 0.8328, 0.6674, 0.0007], ["Ga", 0.8351, 0.1625, 0.0001], ["N", 0.1687, 0.6683, 0.013], ["N", 0.335, 0.0009, 0.0125], ["N", 0.1664, 0.1679, 0.0128], ["N", 0.3352, 0.5031, 0.0135], ["N", 0.4999, 0.8327, 0.0136], ["N", 0.5019, 0.3343, 0.0121], ["N", 0.6664, 0.6654, 0.0139], ["N", 0.8358, 0.9964, 0.0129], ["N", 0.6691, 0.1673, 0.0118], ["N", 0.8343, 0.4996, 0.0119], ["N", 0.0022, 0.8365, 0.0114], ["N", 0.9998, 0.3328, 0.0124], ["Ga", 0.1674, 0.6672, 0.0514], ["Ga", 0.3335, 0.9999, 0.0513], ["Ga", 0.1661, 0.1663, 0.0513], ["Ga", 0.3339, 0.5009, 0.0517], ["Ga", 0.4997, 0.8329, 0.0518], ["Ga", 0.5004, 0.3336, 0.0511], ["Ga", 0.6664, 0.6664, 0.0519], ["Ga", 0.8344, 0.9993, 0.0513], ["Ga", 0.6672, 0.1669, 0.051], ["Ga", 0.8334, 0.4998, 0.0511], ["Ga", 0.0006, 0.8346, 0.0507], ["Ga", 0.0001, 0.3333, 0.0513], ["N", 0.0, 0.5, 0.0642], ["N", 0.1667, 0.8333, 0.0642], ["N", 0.0, 0.0, 0.0642], ["N", 0.1667, 0.3333, 0.0642], ["N", 0.3333, 0.6667, 0.0642], ["N", 0.3333, 0.1667, 0.0642], ["N", 0.5, 0.5, 0.0642], ["N", 0.6667, 0.8333, 0.0642], ["N", 0.5, 0.0, 0.0642], ["N", 0.6667, 0.3333, 0.0642], ["N", 0.8333, 0.6667, 0.0642], ["N", 0.8333, 0.1667, 0.0642], ["Ga", 0.0, 0.5, 0.103], ["Ga", 0.1667, 0.8333, 0.103], ["Ga", 0.0, 0.0, 0.103], ["Ga", 0.1667, 0.3333, 0.103], ["Ga", 0.3333, 0.6667, 0.103], ["Ga", 0.3333, 0.1667, 0.103], ["Ga", 0.5, 0.5, 0.103], ["Ga", 0.6667, 0.8333, 0.103], ["Ga", 0.5, 0.0, 0.103], ["Ga", 0.6667, 0.3333, 0.103], ["Ga", 0.8333, 0.6667, 0.103], ["Ga", 0.8333, 0.1667, 0.103], ["N", 0.1667, 0.6667, 0.1157], ["N", 0.3333, 1.0, 0.1157], ["N", 0.1667, 0.1667, 0.1157], ["N", 0.3333, 0.5, 0.1157], ["N", 0.5, 0.8333, 0.1157], ["N", 0.5, 0.3333, 0.1157], ["N", 0.6667, 0.6667, 0.1157], ["N", 0.8333, 1.0, 0.1157], ["N", 0.6667, 0.1667, 0.1157], ["N", 0.8333, 0.5, 0.1157], ["N", 0.0, 0.8333, 0.1157], ["N", 1.0, 0.3333, 0.1157], ["Ga", 0.1667, 0.6667, 0.1545], ["Ga", 0.3333, 1.0, 0.1545], ["Ga", 0.1667, 0.1667, 0.1545], ["Ga", 0.3333, 0.5, 0.1545], ["Ga", 0.5, 0.8333, 0.1545], ["Ga", 0.5, 0.3333, 0.1545], ["Ga", 0.6667, 0.6667, 0.1545], ["Ga", 0.8333, 1.0, 0.1545], ["Ga", 0.6667, 0.1667, 0.1545], ["Ga", 0.8333, 0.5, 0.1545], ["Ga", 0.0, 0.8333, 0.1545], ["Ga", 1.0, 0.3333, 0.1545], ["N", 0.0, 0.5, 0.1672], ["N", 0.1667, 0.8333, 0.1672], ["N", 0.0, 0.0, 0.1672], ["N", 0.1667, 0.3333, 0.1672], ["N", 0.3333, 0.6667, 0.1672], ["N", 0.3333, 0.1667, 0.1672], ["N", 0.5, 0.5, 0.1672], ["N", 0.6667, 0.8333, 0.1672], ["N", 0.5, 0.0, 0.1672], ["N", 0.6667, 0.3333, 0.1672], ["N", 0.8333, 0.6667, 0.1672], ["N", 0.8333, 0.1667, 0.1672], ["Ga", 0.0, 0.5, 0.206], ["Ga", 0.1667, 0.8333, 0.206], ["Ga", 0.0, 0.0, 0.206], ["Ga", 0.1667, 0.3333, 0.206], ["Ga", 0.3333, 0.6667, 0.206], ["Ga", 0.3333, 0.1667, 0.206], ["Ga", 0.5, 0.5, 0.206], ["Ga", 0.6667, 0.8333, 0.206], ["Ga", 0.5, 0.0, 0.206], ["Ga", 0.6667, 0.3333, 0.206], ["Ga", 0.8333, 0.6667, 0.206], ["Ga", 0.8333, 0.1667, 0.206], ["N", 0.1667, 0.6667, 0.2187], ["N", 0.3333, 1.0, 0.2187], ["N", 0.1667, 0.1667, 0.2187], ["N", 0.3333, 0.5, 0.2187], ["N", 0.5, 0.8333, 0.2187], ["N", 0.5, 0.3333, 0.2187], ["N", 0.6667, 0.6667, 0.2187], ["N", 0.8333, 1.0, 0.2187], ["N", 0.6667, 0.1667, 0.2187], ["N", 0.8333, 0.5, 0.2187], ["N", 0.0, 0.8333, 0.2187], ["N", 1.0, 0.3333, 0.2187], ["H", 0.3333, 1.0, 0.2389], ["H", 0.1667, 0.1667, 0.2389], ["H", 0.3333, 0.5, 0.2389], ["H", 0.5, 0.8333, 0.2389], ["H", 0.6667, 0.6667, 0.2389], ["H", 0.6667, 0.1667, 0.2389], ["H", 0.8333, 0.5, 0.2389], ["H", 0.0, 0.8333, 0.2389], ["H", 1.0, 0.3333, 0.2389], ["O", 0.1524, 0.8417, 0.5921], ["Sr", 0.7361, 0.2866, 0.858], ["O", 0.5847, 0.882, 0.6875], ["Nb", 0.9928, 0.837, 0.6055], ["O", 0.6638, 0.7294, 0.6426], ["Nb", 0.0037, 0.1828, 0.6537], ["O", 0.2455, 0.0195, 0.9136], ["O", 0.1851, 0.7382, 0.665], ["O", 0.4984, 0.6688, 0.925], ["O", 0.8349, 0.0119, 0.656], ["O", 0.9096, 0.7326, 0.7543], ["O", 0.2046, 0.3325, 0.5925], ["Sr", 0.4336, 0.9766, 0.8243], ["O", 0.9918, 0.4017, 0.8704], ["O", 0.7622, 0.359, 0.6456], ["O", 0.8906, 0.3627, 0.7452], ["Nb", 0.1608, 0.6693, 0.9435], ["Nb", 0.4963, 0.6632, 0.6139], ["O", 0.8507, 0.1295, 0.9652], ["O", 0.8428, 0.6776, 0.5915], ["O", 0.81, 0.8498, 0.925], ["O", 0.3768, 0.7672, 0.7695], ["O", 0.509, 0.1996, 0.9086], ["O", 0.1157, 0.3272, 0.7346], ["O", 0.3046, 0.2795, 0.6838], ["O", 0.0662, 0.0556, 0.7292], ["O", 0.79, 0.5051, 0.7188], ["O", 0.0884, 0.6293, 0.7514], ["Nb", 0.2022, 0.1263, 0.9343], ["O", 0.6836, 0.1766, 0.8123], ["O", 0.8874, 0.8422, 0.689], ["O", 0.6227, 0.3737, 0.8274], ["O", 0.5822, 0.2955, 0.757], ["O", 0.3186, 0.3222, 0.9221], ["O", 0.6793, 0.985, 0.9222], ["Nb", 0.2654, 0.7914, 0.7469], ["O", 0.354, 0.1502, 0.7162], ["O", 0.5885, 0.4325, 0.6768], ["O", 0.0497, 0.233, 0.6887], ["O", 0.1558, 0.1886, 0.6362], ["O", 0.3885, 0.4506, 0.719], ["Nb", 0.6444, 0.3521, 0.9261], ["O", 0.355, 0.6549, 0.5927], ["O", 0.069, 0.8029, 0.711], ["O", 0.6624, 0.3277, 0.962], ["O", 0.9243, 0.2399, 0.9179], ["O", 0.2782, 0.9238, 0.8639], ["Sr", 0.5083, 0.6958, 0.7355], ["O", 0.978, 0.4844, 0.5937], ["Nb", 0.0564, 0.7964, 0.6749], ["O", 0.4051, 0.4779, 0.6413], ["Nb", 0.4024, 0.149, 0.7545], ["O", 0.0307, 0.5223, 0.9639], ["O", 0.8931, 0.6137, 0.6693], ["O", 0.9883, 0.8428, 0.6413], ["O", 0.0246, 0.0321, 0.9603], ["O", 0.1943, 0.5074, 0.9206], ["O", 0.0439, 0.1033, 0.9139], ["Nb", 0.5203, 0.8563, 0.9394], ["O", 0.9893, 0.9894, 0.5911], ["O", 0.9675, 0.3068, 0.6377], ["O", 0.8159, 0.1769, 0.5936], ["O", 0.332, 0.6723, 0.9621], ["Nb", 0.9404, 0.2887, 0.7179], ["O", 0.2555, 0.9456, 0.7594], ["O", 0.7762, 0.1119, 0.7137], ["O", 0.6865, 0.3313, 0.5924], ["O", 0.914, 0.3893, 0.6917], ["O", 0.6025, 0.6582, 0.6939], ["Nb", 0.7645, 0.4341, 0.6798], ["O", 0.4352, 0.1404, 0.7935], ["Nb", 0.9294, 0.8681, 0.7282], ["O", 0.2992, 0.2459, 0.7566], ["O", 0.5059, 0.9694, 0.9646], ["Nb", 0.4461, 0.4828, 0.6809], ["Nb", 0.8819, 0.0591, 0.9342], ["O", 0.1671, 0.8146, 0.9629], ["Nb", 0.3892, 0.9932, 0.8917], ["O", 0.6409, 0.8115, 0.965], ["Nb", 0.5847, 0.0528, 0.7048], ["Nb", 0.2299, 0.2555, 0.7225], ["Nb", 0.9982, 0.421, 0.9049], ["Nb", 0.7201, 0.8269, 0.6729], ["O", 0.313, 0.1545, 0.9645], ["O", 0.8041, 0.4737, 0.7832], ["O", 0.6369, 0.7946, 0.5926], ["Nb", 0.323, 0.3066, 0.6154], ["O", 0.7639, 0.8553, 0.7347], ["O", 0.3685, 0.8422, 0.916], ["O", 0.3437, 0.5935, 0.681], ["O", 0.2056, 0.3682, 0.9652], ["O", 0.799, 0.386, 0.9062], ["O", 0.7976, 0.6661, 0.9651], ["Nb", 0.8873, 0.5463, 0.7507], ["Nb", 0.3661, 0.7666, 0.6729], ["O", 0.5451, 0.0556, 0.8698], ["O", 0.1994, 0.9985, 0.6711], ["Nb", 0.3346, 0.4789, 0.9397], ["O", 0.4416, 0.7658, 0.6401], ["O", 0.4959, 0.5207, 0.9638], ["Nb", 0.6839, 0.684, 0.9404], ["O", 0.5026, 0.034, 0.7368], ["O", 0.4279, 0.9835, 0.6776], ["O", 0.3431, 0.7748, 0.7146], ["O", 0.6116, 0.2218, 0.6919], ["O", 0.6418, 0.5178, 0.9194], ["Nb", 0.6361, 0.2978, 0.797], ["O", 0.3495, 0.1921, 0.592], ["Nb", 0.3789, 0.1411, 0.6756], ["O", 0.048, 0.6224, 0.9138], ["O", 0.4854, 0.4956, 0.5946], ["O", 0.4135, 0.2215, 0.643], ["Nb", 0.8342, 0.3357, 0.6117]]}, "structure_after_r2scan": {"lattice_angstrom": [[9.567, 5.524, 0.0], [-9.567, 5.524, 0.0], [0.0, 0.0, 50.426]], "sites_fractional": [["Ga", 0.9978, 0.4983, 0.5575], ["Ga", 0.1659, 0.8317, 0.5559], ["Ga", 0.9991, 0.0012, 0.5552], ["Ga", 0.1694, 0.3331, 0.5573], ["Ga", 0.3327, 0.6624, 0.5576], ["Ga", 0.3343, 0.1692, 0.5566], ["Ga", 0.4984, 0.4984, 0.5578], ["Ga", 0.6664, 0.8302, 0.5573], ["Ga", 0.5011, 0.0006, 0.5504], ["Ga", 0.6657, 0.3343, 0.5566], ["Ga", 0.831, 0.6634, 0.5554], ["Ga", 0.8317, 0.166, 0.5577], ["N", 0.1671, 0.6646, 0.5448], ["N", 0.3331, 0.0005, 0.5439], ["N", 0.1668, 0.1661, 0.5435], ["N", 0.3338, 0.4993, 0.5435], ["N", 0.4991, 0.8318, 0.5441], ["N", 0.5008, 0.3347, 0.5437], ["N", 0.6644, 0.6643, 0.5438], ["N", 0.8296, 0.9991, 0.5443], ["N", 0.6667, 0.1674, 0.5431], ["N", 0.8336, 0.4988, 0.5433], ["N", 0.9996, 0.8329, 0.5429], ["N", 0.001, 0.3319, 0.5447], ["Ga", 0.1665, 0.6656, 0.5056], ["Ga", 0.3318, 0.0005, 0.5045], ["Ga", 0.1667, 0.1672, 0.505], ["Ga", 0.3335, 0.4994, 0.5053], ["Ga", 0.4998, 0.8312, 0.5047], ["Ga", 0.5006, 0.3345, 0.5053], ["Ga", 0.666, 0.6656, 0.5053], ["Ga", 0.8325, 0.0, 0.5054], ["Ga", 0.6686, 0.1687, 0.5044], ["Ga", 0.8338, 0.5001, 0.505], ["Ga", 0.9994, 0.8331, 0.5048], ["Ga", 0.0008, 0.3334, 0.5058], ["N", 0.0, 0.5, 0.4922], ["N", 0.1667, 0.8333, 0.4922], ["N", 0.0, 0.0, 0.4922], ["N", 0.1667, 0.3333, 0.4922], ["N", 0.3333, 0.6667, 0.4922], ["N", 0.3333, 0.1667, 0.4922], ["N", 0.5, 0.5, 0.4922], ["N", 0.6667, 0.8333, 0.4922], ["N", 0.5, 0.0, 0.4922], ["N", 0.6667, 0.3333, 0.4922], ["N", 0.8333, 0.6667, 0.4922], ["N", 0.8333, 0.1667, 0.4922], ["Ga", 0.0, 0.5, 0.4534], ["Ga", 0.1667, 0.8333, 0.4534], ["Ga", 0.0, 0.0, 0.4534], ["Ga", 0.1667, 0.3333, 0.4534], ["Ga", 0.3333, 0.6667, 0.4534], ["Ga", 0.3333, 0.1667, 0.4534], ["Ga", 0.5, 0.5, 0.4534], ["Ga", 0.6667, 0.8333, 0.4534], ["Ga", 0.5, 0.0, 0.4534], ["Ga", 0.6667, 0.3333, 0.4534], ["Ga", 0.8333, 0.6667, 0.4534], ["Ga", 0.8333, 0.1667, 0.4534], ["N", 0.1667, 0.6667, 0.4407], ["N", 0.3333, 1.0, 0.4407], ["N", 0.1667, 0.1667, 0.4407], ["N", 0.3333, 0.5, 0.4407], ["N", 0.5, 0.8333, 0.4407], ["N", 0.5, 0.3333, 0.4407], ["N", 0.6667, 0.6667, 0.4407], ["N", 0.8333, 1.0, 0.4407], ["N", 0.6667, 0.1667, 0.4407], ["N", 0.8333, 0.5, 0.4407], ["N", 0.0, 0.8333, 0.4407], ["N", 1.0, 0.3333, 0.4407], ["Ga", 0.1667, 0.6667, 0.4019], ["Ga", 0.3333, 1.0, 0.4019], ["Ga", 0.1667, 0.1667, 0.4019], ["Ga", 0.3333, 0.5, 0.4019], ["Ga", 0.5, 0.8333, 0.4019], ["Ga", 0.5, 0.3333, 0.4019], ["Ga", 0.6667, 0.6667, 0.4019], ["Ga", 0.8333, 1.0, 0.4019], ["Ga", 0.6667, 0.1667, 0.4019], ["Ga", 0.8333, 0.5, 0.4019], ["Ga", 0.0, 0.8333, 0.4019], ["Ga", 1.0, 0.3333, 0.4019], ["N", 0.0, 0.5, 0.3892], ["N", 0.1667, 0.8333, 0.3892], ["N", 0.0, 0.0, 0.3892], ["N", 0.1667, 0.3333, 0.3892], ["N", 0.3333, 0.6667, 0.3892], ["N", 0.3333, 0.1667, 0.3892], ["N", 0.5, 0.5, 0.3892], ["N", 0.6667, 0.8333, 0.3892], ["N", 0.5, 0.0, 0.3892], ["N", 0.6667, 0.3333, 0.3892], ["N", 0.8333, 0.6667, 0.3892], ["N", 0.8333, 0.1667, 0.3892], ["Ga", 0.0, 0.5, 0.3504], ["Ga", 0.1667, 0.8333, 0.3504], ["Ga", 0.0, 0.0, 0.3504], ["Ga", 0.1667, 0.3333, 0.3504], ["Ga", 0.3333, 0.6667, 0.3504], ["Ga", 0.3333, 0.1667, 0.3504], ["Ga", 0.5, 0.5, 0.3504], ["Ga", 0.6667, 0.8333, 0.3504], ["Ga", 0.5, 0.0, 0.3504], ["Ga", 0.6667, 0.3333, 0.3504], ["Ga", 0.8333, 0.6667, 0.3504], ["Ga", 0.8333, 0.1667, 0.3504], ["N", 0.1667, 0.6667, 0.3377], ["N", 0.3333, 1.0, 0.3377], ["N", 0.1667, 0.1667, 0.3377], ["N", 0.3333, 0.5, 0.3377], ["N", 0.5, 0.8333, 0.3377], ["N", 0.5, 0.3333, 0.3377], ["N", 0.6667, 0.6667, 0.3377], ["N", 0.8333, 1.0, 0.3377], ["N", 0.6667, 0.1667, 0.3377], ["N", 0.8333, 0.5, 0.3377], ["N", 0.0, 0.8333, 0.3377], ["N", 1.0, 0.3333, 0.3377], ["H", 0.3333, 1.0, 0.3175], ["H", 0.1667, 0.1667, 0.3175], ["H", 0.3333, 0.5, 0.3175], ["H", 0.5, 0.8333, 0.3175], ["H", 0.6667, 0.6667, 0.3175], ["H", 0.6667, 0.1667, 0.3175], ["H", 0.8333, 0.5, 0.3175], ["H", 0.0, 0.8333, 0.3175], ["H", 1.0, 0.3333, 0.3175], ["Ga", 0.0031, 0.5022, 0.9998], ["Ga", 0.1682, 0.8355, 0.9999], ["Ga", 0.0034, 0.0059, 0.9977], ["Ga", 0.1697, 0.3371, 0.0009], ["Ga", 0.3345, 0.6691, 0.0001], ["Ga", 0.3327, 0.1683, 0.0007], ["Ga", 0.5003, 0.5031, 0.0004], ["Ga", 0.6652, 0.8324, 0.0015], ["Ga", 0.5005, 0.9996, 0.0006], ["Ga", 0.6663, 0.3337, 0.9986], ["Ga", 0.8322, 0.6684, 0.0006], ["Ga", 0.8346, 0.164, 0.0], ["N", 0.1682, 0.6689, 0.013], ["N", 0.3346, 0.0015, 0.0126], ["N", 0.1661, 0.1689, 0.0131], ["N", 0.335, 0.5042, 0.0134], ["N", 0.4994, 0.8335, 0.0136], ["N", 0.5017, 0.3355, 0.0122], ["N", 0.6662, 0.6668, 0.0138], ["N", 0.8351, 0.9978, 0.0128], ["N", 0.6687, 0.1685, 0.0118], ["N", 0.8341, 0.5003, 0.0116], ["N", 0.0015, 0.8374, 0.0115], ["N", 1.0, 0.334, 0.0122], ["Ga", 0.1672, 0.6671, 0.0514], ["Ga", 0.3334, 0.9999, 0.0513], ["Ga", 0.1659, 0.1665, 0.0514], ["Ga", 0.3338, 0.501, 0.0517], ["Ga", 0.4996, 0.8329, 0.0518], ["Ga", 0.5005, 0.3339, 0.0511], ["Ga", 0.6663, 0.6666, 0.0519], ["Ga", 0.8342, 0.9995, 0.0513], ["Ga", 0.6671, 0.1671, 0.051], ["Ga", 0.8334, 0.4998, 0.0509], ["Ga", 0.0004, 0.8347, 0.0508], ["Ga", 0.0001, 0.3335, 0.0512], ["N", 0.0, 0.5, 0.0642], ["N", 0.1667, 0.8333, 0.0642], ["N", 0.0, 0.0, 0.0642], ["N", 0.1667, 0.3333, 0.0642], ["N", 0.3333, 0.6667, 0.0642], ["N", 0.3333, 0.1667, 0.0642], ["N", 0.5, 0.5, 0.0642], ["N", 0.6667, 0.8333, 0.0642], ["N", 0.5, 0.0, 0.0642], ["N", 0.6667, 0.3333, 0.0642], ["N", 0.8333, 0.6667, 0.0642], ["N", 0.8333, 0.1667, 0.0642], ["Ga", 0.0, 0.5, 0.103], ["Ga", 0.1667, 0.8333, 0.103], ["Ga", 0.0, 0.0, 0.103], ["Ga", 0.1667, 0.3333, 0.103], ["Ga", 0.3333, 0.6667, 0.103], ["Ga", 0.3333, 0.1667, 0.103], ["Ga", 0.5, 0.5, 0.103], ["Ga", 0.6667, 0.8333, 0.103], ["Ga", 0.5, 0.0, 0.103], ["Ga", 0.6667, 0.3333, 0.103], ["Ga", 0.8333, 0.6667, 0.103], ["Ga", 0.8333, 0.1667, 0.103], ["N", 0.1667, 0.6667, 0.1157], ["N", 0.3333, 1.0, 0.1157], ["N", 0.1667, 0.1667, 0.1157], ["N", 0.3333, 0.5, 0.1157], ["N", 0.5, 0.8333, 0.1157], ["N", 0.5, 0.3333, 0.1157], ["N", 0.6667, 0.6667, 0.1157], ["N", 0.8333, 1.0, 0.1157], ["N", 0.6667, 0.1667, 0.1157], ["N", 0.8333, 0.5, 0.1157], ["N", 0.0, 0.8333, 0.1157], ["N", 1.0, 0.3333, 0.1157], ["Ga", 0.1667, 0.6667, 0.1545], ["Ga", 0.3333, 1.0, 0.1545], ["Ga", 0.1667, 0.1667, 0.1545], ["Ga", 0.3333, 0.5, 0.1545], ["Ga", 0.5, 0.8333, 0.1545], ["Ga", 0.5, 0.3333, 0.1545], ["Ga", 0.6667, 0.6667, 0.1545], ["Ga", 0.8333, 1.0, 0.1545], ["Ga", 0.6667, 0.1667, 0.1545], ["Ga", 0.8333, 0.5, 0.1545], ["Ga", 0.0, 0.8333, 0.1545], ["Ga", 1.0, 0.3333, 0.1545], ["N", 0.0, 0.5, 0.1672], ["N", 0.1667, 0.8333, 0.1672], ["N", 0.0, 0.0, 0.1672], ["N", 0.1667, 0.3333, 0.1672], ["N", 0.3333, 0.6667, 0.1672], ["N", 0.3333, 0.1667, 0.1672], ["N", 0.5, 0.5, 0.1672], ["N", 0.6667, 0.8333, 0.1672], ["N", 0.5, 0.0, 0.1672], ["N", 0.6667, 0.3333, 0.1672], ["N", 0.8333, 0.6667, 0.1672], ["N", 0.8333, 0.1667, 0.1672], ["Ga", 0.0, 0.5, 0.206], ["Ga", 0.1667, 0.8333, 0.206], ["Ga", 0.0, 0.0, 0.206], ["Ga", 0.1667, 0.3333, 0.206], ["Ga", 0.3333, 0.6667, 0.206], ["Ga", 0.3333, 0.1667, 0.206], ["Ga", 0.5, 0.5, 0.206], ["Ga", 0.6667, 0.8333, 0.206], ["Ga", 0.5, 0.0, 0.206], ["Ga", 0.6667, 0.3333, 0.206], ["Ga", 0.8333, 0.6667, 0.206], ["Ga", 0.8333, 0.1667, 0.206], ["N", 0.1667, 0.6667, 0.2187], ["N", 0.3333, 1.0, 0.2187], ["N", 0.1667, 0.1667, 0.2187], ["N", 0.3333, 0.5, 0.2187], ["N", 0.5, 0.8333, 0.2187], ["N", 0.5, 0.3333, 0.2187], ["N", 0.6667, 0.6667, 0.2187], ["N", 0.8333, 1.0, 0.2187], ["N", 0.6667, 0.1667, 0.2187], ["N", 0.8333, 0.5, 0.2187], ["N", 0.0, 0.8333, 0.2187], ["N", 1.0, 0.3333, 0.2187], ["H", 0.3333, 1.0, 0.2389], ["H", 0.1667, 0.1667, 0.2389], ["H", 0.3333, 0.5, 0.2389], ["H", 0.5, 0.8333, 0.2389], ["H", 0.6667, 0.6667, 0.2389], ["H", 0.6667, 0.1667, 0.2389], ["H", 0.8333, 0.5, 0.2389], ["H", 0.0, 0.8333, 0.2389], ["H", 1.0, 0.3333, 0.2389], ["O", 0.1546, 0.8412, 0.5921], ["Sr", 0.7402, 0.2631, 0.8607], ["O", 0.5855, 0.8625, 0.6902], ["Nb", 0.9963, 0.8356, 0.606], ["O", 0.6713, 0.7227, 0.6416], ["Nb", 0.9895, 0.168, 0.6519], ["O", 0.2416, 0.021, 0.9157], ["O", 0.1799, 0.7206, 0.6663], ["O", 0.4963, 0.6692, 0.9251], ["O", 0.8177, 0.0002, 0.6559], ["O", 0.9046, 0.7314, 0.7553], ["O", 0.2038, 0.3333, 0.5929], ["Sr", 0.4096, 0.9812, 0.8251], ["O", 0.9972, 0.407, 0.8715], ["O", 0.7593, 0.3558, 0.6453], ["O", 0.9324, 0.3895, 0.7434], ["Nb", 0.1629, 0.6756, 0.9433], ["Nb", 0.4998, 0.6602, 0.6143], ["O", 0.8425, 0.1308, 0.9648], ["O", 0.8456, 0.6775, 0.5918], ["O", 0.8066, 0.8502, 0.9249], ["O", 0.3899, 0.7341, 0.769], ["O", 0.5071, 0.1985, 0.9076], ["O", 0.1243, 0.3137, 0.7322], ["O", 0.2985, 0.2598, 0.6866], ["O", 0.0795, 0.0485, 0.7317], ["O", 0.7912, 0.4963, 0.7198], ["O", 0.1023, 0.6519, 0.7564], ["Nb", 0.2004, 0.1317, 0.9352], ["O", 0.6771, 0.1627, 0.8148], ["O", 0.8989, 0.8485, 0.6882], ["O", 0.6655, 0.3864, 0.8314], ["O", 0.6044, 0.2445, 0.7585], ["O", 0.3214, 0.327, 0.9221], ["O", 0.674, 0.9842, 0.9218], ["Nb", 0.2888, 0.7859, 0.7498], ["O", 0.3651, 0.1406, 0.7206], ["O", 0.5708, 0.3937, 0.6794], ["O", 0.032, 0.2249, 0.6858], ["O", 0.1529, 0.1795, 0.6363], ["O", 0.4035, 0.4403, 0.7209], ["Nb", 0.6392, 0.3516, 0.9259], ["O", 0.3574, 0.6546, 0.5934], ["O", 0.0535, 0.7807, 0.7123], ["O", 0.656, 0.3274, 0.9617], ["O", 0.9203, 0.2385, 0.9172], ["O", 0.2634, 0.9304, 0.8658], ["Sr", 0.5201, 0.6839, 0.7349], ["O", 0.975, 0.4819, 0.5938], ["Nb", 0.0642, 0.7987, 0.6759], ["O", 0.4066, 0.4618, 0.6419], ["Nb", 0.4175, 0.1344, 0.7577], ["O", 0.0328, 0.5248, 0.9635], ["O", 0.884, 0.6089, 0.6704], ["O", 0.0, 0.844, 0.642], ["O", 0.021, 0.0356, 0.9608], ["O", 0.1947, 0.5097, 0.9207], ["O", 0.0421, 0.1068, 0.9145], ["Nb", 0.518, 0.8565, 0.9399], ["O", 0.9907, 0.9873, 0.5916], ["O", 0.9611, 0.2973, 0.6362], ["O", 0.8081, 0.1724, 0.5933], ["O", 0.3318, 0.6733, 0.9624], ["Nb", 0.9494, 0.2863, 0.7169], ["O", 0.3004, 0.943, 0.7704], ["O", 0.7778, 0.1143, 0.7173], ["O", 0.6826, 0.3308, 0.5922], ["O", 0.9075, 0.3789, 0.6908], ["O", 0.6089, 0.6387, 0.6918], ["Nb", 0.7672, 0.4294, 0.6804], ["O", 0.4466, 0.1783, 0.7983], ["Nb", 0.9343, 0.8645, 0.7284], ["O", 0.321, 0.2443, 0.7604], ["O", 0.5038, 0.9706, 0.9648], ["Nb", 0.4395, 0.4641, 0.6821], ["Nb", 0.8783, 0.0593, 0.9345], ["O", 0.1659, 0.8171, 0.9632], ["Nb", 0.3802, 0.9907, 0.8928], ["O", 0.6399, 0.8138, 0.965], ["Nb", 0.5878, 0.0318, 0.7054], ["Nb", 0.2486, 0.2454, 0.727], ["Nb", 0.9989, 0.4237, 0.9059], ["Nb", 0.7232, 0.8133, 0.6728], ["O", 0.3122, 0.1588, 0.965], ["O", 0.8037, 0.4679, 0.7816], ["O", 0.6374, 0.7957, 0.593], ["Nb", 0.3153, 0.2994, 0.6159], ["O", 0.7675, 0.854, 0.732], ["O", 0.3597, 0.8376, 0.9174], ["O", 0.3466, 0.5759, 0.6827], ["O", 0.2043, 0.3669, 0.9651], ["O", 0.7983, 0.3867, 0.9077], ["O", 0.7965, 0.6678, 0.9651], ["Nb", 0.8981, 0.5514, 0.7509], ["Nb", 0.3593, 0.751, 0.6749], ["O", 0.53, 0.0402, 0.8704], ["O", 0.2132, 0.9865, 0.6762], ["Nb", 0.3339, 0.4814, 0.9398], ["O", 0.4397, 0.7481, 0.6422], ["O", 0.4958, 0.5232, 0.964], ["Nb", 0.682, 0.6839, 0.9404], ["O", 0.4851, 0.9902, 0.736], ["O", 0.431, 0.9629, 0.6787], ["O", 0.3283, 0.7439, 0.7154], ["O", 0.6066, 0.1989, 0.6912], ["O", 0.6406, 0.5199, 0.9192], ["Nb", 0.6479, 0.2978, 0.8006], ["O", 0.3485, 0.1893, 0.5924], ["Nb", 0.4013, 0.1471, 0.6776], ["O", 0.049, 0.6265, 0.9139], ["O", 0.4869, 0.4952, 0.5947], ["O", 0.4075, 0.2006, 0.6443], ["Nb", 0.8291, 0.333, 0.6116]]}, "definitions": "The barrier for holes is the channel's valence edge less the insulator's, and that for electrons is the insulator's conduction edge less the channel's. By our own rule, the glass's valence edge passes over one filled level for every 20 anions, which in oxides usually puts it 0.2 to 0.7 eV under the highest, and with nitrogen can put it further. Its conduction edge passes over up to as many empty levels that are spread over fewer than ten atoms.", "run_times": ["r²SCAN and HSE06 on the channel's crystal (4 atoms): 11 s on 16 vCPUs (Intel Xeon).", "melt, quench and vibrations of the glass with PET-MAD, 6 runs (97 atoms): 1,861 to 2,448 s each on 4 vCPUs (AMD EPYC).", "r²SCAN relaxation of the glass in the DFT code, 6 runs (97 atoms): 264 to 1,268 s each on 16 vCPUs (AMD EPYC, Intel Xeon).", "levels of the glass in the DFT code, once with HSE06 and twice with dielectric-dependent PBE0, 6 runs (97 atoms): 247 to 549 s each on 16 vCPUs (AMD EPYC).", "melt and quench of the insulator on the channel with PET-MAD, 10 runs (281 atoms): 1,310 to 5,133 s each on 16 vCPUs (AMD EPYC).", "r²SCAN relaxation of the stack in the DFT code, 10 runs (371 atoms): 496 to 934 s each on 16 vCPUs (AMD EPYC, Intel Xeon)."]}